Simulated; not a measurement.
{"conductor": "Al3Sc (L12)", "boundary": "Σ5 (210)[001] symmetric tilt boundary", "disorientation_deg": 36.9, "guest": "Co in place of Sc", "series": ["The resistance that guests add to the Σ5 (210)[001] symmetric tilt boundary of Al3Sc (L12)", "The resistance that Co adds to conductors' grain boundaries"], "method": "Landauer transmission at zero bias between two semi-infinite perfect crystals, from plane-wave PAW DFT in our DFT code, in r²SCAN, PBEsol and LAK (the meta-GGA of Lebeda, Aschebrock and Kümmel), all on one structure. The junction's potential comes from a slab of 106 atoms, with about 15 Å or more of each crystal, k-points that span 38 Å or more, a Gaussian smearing of 0.1 eV and no search for lower electronic states. Each crystal's potential comes from a bulk run of its own. The plane waves fade out smoothly around 510 eV in r²SCAN, 390 eV in PBEsol and 570 eV in LAK. The conductance per area, G, is averaged over the electrons' energies at 300 K, with the atoms at rest, and is summed over 873 inequivalent k-points in r²SCAN, which the program refined. With G₁ and G₂ the perfect crystals' ballistic conductances, the specific resistance is 1/G − (1/G₁ + 1/G₂)/2, a formula that takes the arriving electrons' directions to be randomised. 1 fΩ m² is 10⁻¹⁵ Ω m². Those sizes and methods are of the cell with 2.68 guests per nm². The clean boundary has the same cutoffs, in its own repeat.", "structure_found_by": "The clean boundary is flat, ordered and at 0 K. 1,721 trials on interatomic potentials, ranked by the learned potential PET-MAD, proposed its forms, at the crystal's own composition. r²SCAN relaxed the best in a periodic bicrystal, whose boundaries are about 13 Å apart, and this is the lowest that ended soundly, or the simplest that ties with it. It was then set between two perfect crystals at r²SCAN's lattice, which were held at the offset of that bicrystal's grains, and r²SCAN relaxed the 20 Å between them again, in a slab with about 7 Å or more of each. At 0.89 guests per nm², a learned potential proposed the guest's sites, r²SCAN relaxed 4 of them, and the lowest sound one was taken. Each denser cell starts from that site in a smaller repeat, with no new search, so it needn't be the lowest form at its coverage, and whether it would form wasn't calculated. Every cell was relaxed as a bicrystal with guests at one of its two boundaries, whose grains could part and slide, and then between perfect crystals as the clean one was. The guests are an ordered array, and not a random one. The dilute guest had no moment over 0.1 μB, so no cell has spin.", "tests": "On 15 ordered grain boundaries in 11 conductors, 25 Å of each crystal in the slab changed the resistance by at most 0.5%. Relaxing a region about 10 Å thicker around each of those boundaries changed its resistance by at most 2%. As a second code, SIESTA with TBtrans repeated 200 of our smaller ordered boundaries in PBEsol, on the same structures and by the same formula. Of those, 95 had a guest, and 183 were drawn at random. It gave no result on 2 more. Our DFT code's whole resistance differed from SIESTA's by a median 1.3%, and by at most 20%. In seven null tests, in which the guest was the host's own atom in a shaken supercell, the resistance came within 1.5% of the clean boundary's, and our margin for a real change is twice that. Without the refined run, what the guests add in the main method moved by a median 0.2% of the clean boundary's resistance, and by at most 3%, in 51 cells of 19 cases. A null test at copper's coherent twin was then 3.6% off, so without that run the margin is 7% at a boundary that reflects under a tenth.", "lab_check": "We found no usable measurement of what a known amount of an impurity adds to a boundary's resistance. On elemental metals' clean boundaries this method missed its lab check, as in earlier studies, since real polycrystals resisted up to several times as much.", "the_dilute_site": {"about": "A negative energy favours the boundary over the guest's lowest such site in the bulk. In 20 tests, twice the area moved such an energy by about 0.04 eV on average (3 to 6% of the mean size), and by 0.2 eV at most. The lab check above isn't of these energies.", "sort": "in place of Sc", "distance_from_the_boundary's_plane_A": 0.76, "segregation_energy_eV": {"r²SCAN": -1.09, "PBEsol": -1.03, "RPBE": -0.92}}, "by_coverage": [{"guests_per_nm2": 0.89, "guests'_spacing_along_their_rows_and_between_those_A": [9.1, 12.3], "doubts": ["Some of these results are doubtful; see the notes after them."], "results": {"r²SCAN": {"specific_resistance_fOhm_m2": 2.02, "conductance_per_fOhm_m2": 0.2665, "perfect_crystal's_ballistic_conductance_per_fOhm_m2": 0.576, "percent_of_channels_reflected": 53.7, "program's_estimate_of_the_k_sum's_error_in_the_conductance_percent": 0.9}, "PBEsol": {"specific_resistance_fOhm_m2": 1.96, "conductance_per_fOhm_m2": 0.2715, "perfect_crystal's_ballistic_conductance_per_fOhm_m2": 0.579, "percent_of_channels_reflected": 53.1, "program's_estimate_of_the_k_sum's_error_in_the_conductance_percent": 1.0}, "LAK": {"specific_resistance_fOhm_m2": 2.06, "conductance_per_fOhm_m2": 0.2633, "perfect_crystal's_ballistic_conductance_per_fOhm_m2": 0.575, "percent_of_channels_reflected": 54.2, "program's_estimate_of_the_k_sum's_error_in_the_conductance_percent": 0.8}}, "clean_boundary's_specific_resistance_fOhm_m2": {"r²SCAN": 1.54, "PBEsol": 1.48, "LAK": 1.56}, "added_resistance_fOhm_m2": {"r²SCAN": 0.48, "PBEsol": 0.48, "LAK": 0.5}, "added_as_percent_of_the_clean": {"r²SCAN": 31, "PBEsol": 32, "LAK": 32}, "agreement": "All 3 methods with a value have it raise the resistance, by 31% to 32%.", "in_r²SCAN": {"guest's_neighbours_within_1.25_times_its_shortest_bonds_A": {"Al": [2.41, 2.41, 2.51, 2.51, 2.55, 2.55, 2.66], "Sc": [2.63, 2.64]}, "widening_over_the_clean_boundary_A": -0.03, "grains'_slide_from_the_start_A": 0.01, "largest_change_in_a_distance_under_3.5_A_from_the_start_A": 0.02, "guest's_Bader_charge_e": "left out, as the program doubted its basins"}, "notes_on_the_results": {"doubts": ["In r²SCAN and PBEsol and LAK this cell or the clean one lacks the second, refined self-consistent run, so their difference is less sure."]}}, {"guests_per_nm2": 2.68, "guests'_spacing_along_their_rows_and_between_those_A": [4.1, 9.1], "doubts": ["Some of these results are doubtful; see the notes after them."], "results": {"r²SCAN": {"specific_resistance_fOhm_m2": 2.54, "conductance_per_fOhm_m2": 0.2336, "perfect_crystal's_ballistic_conductance_per_fOhm_m2": 0.576, "percent_of_channels_reflected": 59.4, "program's_estimate_of_the_k_sum's_error_in_the_conductance_percent": 0.7}, "PBEsol": {"specific_resistance_fOhm_m2": 2.4, "conductance_per_fOhm_m2": 0.2422, "perfect_crystal's_ballistic_conductance_per_fOhm_m2": 0.579, "percent_of_channels_reflected": 58.1, "program's_estimate_of_the_k_sum's_error_in_the_conductance_percent": 0.7}, "LAK": {"specific_resistance_fOhm_m2": 2.66, "conductance_per_fOhm_m2": 0.2272, "perfect_crystal's_ballistic_conductance_per_fOhm_m2": 0.574, "percent_of_channels_reflected": 60.4, "program's_estimate_of_the_k_sum's_error_in_the_conductance_percent": 0.7}}, "clean_boundary's_specific_resistance_fOhm_m2": {"r²SCAN": 1.54, "PBEsol": 1.48, "LAK": 1.56}, "added_resistance_fOhm_m2": {"r²SCAN": 1.01, "PBEsol": 0.92, "LAK": 1.1}, "added_as_percent_of_the_clean": {"r²SCAN": 66, "PBEsol": 62, "LAK": 70}, "agreement": "All 3 methods with a value have it raise the resistance, by 62% to 70%.", "in_r²SCAN": {"guest's_neighbours_within_1.25_times_its_shortest_bonds_A": {"Al": [2.46, 2.46, 2.51, 2.51, 2.61, 2.61, 3.06, 3.07], "Sc": [2.65, 2.76]}, "widening_over_the_clean_boundary_A": -0.17, "grains'_slide_from_the_start_A": 0.32, "largest_change_in_a_distance_under_3.5_A_from_the_start_A": 0.55, "guest's_Bader_charge_e": "left out, as the program doubted its basins"}, "notes_on_the_results": {"doubts": ["In r²SCAN and PBEsol and LAK this cell or the clean one lacks the second, refined self-consistent run, so their difference is less sure."]}}], "the_boundary": {"about": "In r²SCAN, for the clean boundary in the periodic bicrystal. A bond joins unlike atoms within 3.61 Å. An atom is disturbed if its neighbours lie, as a root mean square, over a tenth of the shortest bond from their places in either grain.", "lattice_constants_A": [4.087, 4.087, 4.087], "energy_J_m2": 0.9, "excess_volume_A3_per_A2": 0.41, "repeat's_area_A2": 37.3, "the_boundary's_plane_is": "a glide plane", "disturbed_atoms_per_nm2": 26.8, "net_bonds_missing_per_nm2": 0.0, "shortest_distances_A": {"bicrystal": {"Al–Al": 2.56, "Al–Sc": 2.85, "Sc–Sc": 4.0}, "bulk": {"Al–Al": 2.89, "Al–Sc": 2.89, "Sc–Sc": 4.09}}}, "structure_at_2.68_guests_per_nm2": {"guest's_place_among_the_atoms_between_counted_from_0": 18, "repeat_in_the_plane_A": [[4.0866, 0.0, 0.0], [0.0, 9.1379, 0.0]], "lower_crystal": {"fills_the_heights_below_A": 3.429, "vectors_A": [[4.0866, 0.0, 0.0], [0.0, 9.1379, 0.0], [0.0, -3.6552, 1.8276]], "atoms_A": [["Sc", 0.0, 1.41, 4.8], ["Al", 2.043, -0.417, 5.714], ["Al", 2.043, 2.324, 6.627], ["Al", 0.0, 0.496, 7.541]]}, "atoms_between_A": [["Al", 0.0, 7.807, 3.893], ["Al", 2.043, 3.237, 3.895], ["Al", 2.043, 5.982, 4.807], ["Sc", 0.0, 1.403, 4.81], ["Al", 0.0, 4.154, 5.722], ["Al", 2.043, 8.716, 5.734], ["Al", 2.043, 2.338, 6.619], ["Sc", 0.0, 6.888, 6.621], ["Al", 2.043, 5.108, 7.58], ["Al", 0.0, 0.464, 7.621], ["Sc", 0.0, 3.283, 8.439], ["Al", 2.043, 7.865, 8.535], ["Al", 2.043, 1.394, 9.26], ["Al", 0.0, 6.099, 9.43], ["Al", 2.043, 4.061, 10.291], ["Al", 2.043, 6.675, 10.988], ["Al", 0.0, 1.968, 11.076], ["Al", 2.043, 0.104, 11.553], ["Co", 0.0, 7.697, 12.037], ["Sc", 0.0, 4.945, 12.239], ["Al", 2.043, 2.665, 12.8], ["Al", 2.043, 7.403, 13.379], ["Sc", 0.0, 0.478, 13.871], ["Al", 2.043, 4.837, 14.318], ["Al", 0.0, 6.608, 14.91], ["Al", 2.043, 1.983, 15.297], ["Al", 2.043, 8.433, 15.901], ["Sc", 0.0, 3.865, 16.015], ["Al", 0.0, 1.089, 16.859], ["Al", 2.043, 5.693, 16.907], ["Sc", 0.0, 7.495, 17.775], ["Al", 2.043, 2.957, 17.853], ["Al", 2.043, 0.186, 18.703], ["Al", 0.0, 4.766, 18.728], ["Al", 2.043, 6.597, 19.632], ["Sc", 0.0, 2.005, 19.635], ["Al", 0.0, 8.41, 20.536], ["Al", 2.043, 3.837, 20.566], ["Al", 2.043, 1.091, 21.46], ["Sc", 0.0, 5.671, 21.466], ["Al", 0.0, 2.922, 22.378], ["Al", 2.043, 7.498, 22.365]], "upper_crystal": {"fills_the_heights_above_A": 22.836, "vectors_A": [[-4.0866, 0.0, 0.0], [0.0, -9.1379, 0.0], [0.0, 3.6552, 1.8276]], "atoms_A": [["Sc", 4.087, 7.492, 17.81], ["Al", 2.043, 9.32, 18.724], ["Al", 2.043, 6.579, 19.637], ["Al", 4.087, 8.406, 20.551]]}}, "run_times": ["r²SCAN relaxation between two leads, in our DFT code (74 atoms): 8 s on one H200.", "r²SCAN relaxation of a bicrystal and its third vector, in our DFT code (168 atoms): 122 s on 32 vCPUs (Intel Xeon).", "r²SCAN relaxation of a bicrystal and its third vector, in our DFT code (168 atoms): 8 s on one H200.", "r²SCAN relaxation between two leads, in our DFT code, 2 runs (74 to 222 atoms): 62 to 240 s each on 32 vCPUs (AMD EPYC, Intel Xeon).", "r²SCAN transmission in our DFT code (318 atoms): 379 s on one H100.", "PBEsol transmission in our DFT code, 2 runs (106 to 318 atoms): 49 to 381 s each on one H100.", "LAK transmission in our DFT code (318 atoms): 479 s on one H100.", "r²SCAN transmission in our DFT code, 2 runs (106 atoms): 779 to 1,091 s each on 32 vCPUs (AMD EPYC, Intel Xeon).", "LAK transmission in our DFT code, 2 runs (106 atoms): 768 to 1,197 s each on 32 vCPUs (AMD EPYC).", "r²SCAN relaxation of a bicrystal and its third vector, in our DFT code, 2 runs (56 atoms): 27 to 55 s each on 16 vCPUs (AMD EPYC).", "PBEsol transmission in our DFT code (106 atoms): 1,821 s on 32 vCPUs (Intel Xeon)."]}